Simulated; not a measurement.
{"material": "amorphous Ta₆₁Ti₃₉ oxide", "nominal_atomic_percent": {"O": 69.74, "Ta": 18.46, "Ti": 11.8}, "how_its_cells_were_made": "The learned potential PET-MAD-S 1.6 cooled 6 melts of about 98 atoms (starting temperature 3900 to 4400 K) at 86 to 97 K/ps, with its pressure corrected to DFT's, to 45% of their starting temperature, and then to 300 K in a few ps. VASP, in r²SCAN+rVV10 without spin, then relaxed each glass's atoms and volume at 0 K. Springs kept the hot anions from pairing. So fast a quench leaves more disorder than a real glass has, and the composition may really crystallise or unmix.", "cell": "Number 6 of 6. One cell's values scatter about the glass's.", "atoms_in_the_cell": {"O": 67, "Ta": 18, "Ti": 11}, "structure": {"method": "A learned potential's quench, last relaxed in r²SCAN+rVV10 by our DFT code.", "cubic_cell_side_angstrom": 10.833, "positions_angstrom": {"O": [[6.1, 10.01, 9.86], [0.94, 10.26, 9.47], [3.59, 10.73, 8.82], [1.17, 7.44, 6.09], [10.81, 9.23, 4.51], [4.4, 9.69, 2.28], [4.21, 7.01, 1.5], [7.09, 2.24, 4.74], [4.39, 2.64, 9.51], [4.96, 1.52, 3.04], [8.97, 2.39, 6.61], [2.99, 2.01, 7.48], [7.04, 3.37, 1.12], [9.84, 8.79, 0.12], [6.99, 5.31, 10.35], [1.03, 5.3, 9.88], [8.96, 4.3, 5.05], [8.88, 7.22, 5.18], [6.0, 6.57, 6.71], [4.42, 1.09, 5.46], [4.96, 3.51, 6.22], [7.45, 7.99, 8.66], [5.49, 4.53, 8.65], [9.75, 0.85, 0.09], [5.49, 6.77, 3.74], [3.44, 6.49, 5.45], [4.56, 0.7, 0.53], [4.05, 9.05, 10.8], [5.06, 8.97, 7.49], [5.71, 0.52, 7.71], [1.87, 10.3, 1.32], [10.16, 3.59, 8.77], [4.96, 7.01, 9.31], [8.09, 5.27, 7.82], [0.41, 5.55, 3.96], [6.94, 8.32, 1.19], [8.44, 5.06, 2.57], [0.34, 1.31, 7.53], [2.13, 3.95, 4.92], [0.55, 4.09, 1.41], [10.13, 9.63, 6.88], [0.09, 5.13, 6.68], [2.69, 4.93, 7.47], [2.44, 8.05, 8.43], [1.52, 7.73, 0.4], [9.31, 3.32, 0.23], [4.7, 4.41, 0.86], [9.42, 7.39, 2.56], [2.44, 2.36, 2.25], [6.76, 1.9, 10.1], [5.25, 4.08, 3.65], [2.14, 10.27, 6.87], [10.3, 10.14, 2.15], [1.46, 2.24, 9.95], [2.06, 8.32, 3.11], [8.12, 9.47, 3.56], [10.7, 7.61, 8.5], [2.38, 0.19, 3.75], [8.62, 1.87, 2.62], [7.45, 9.47, 6.25], [8.39, 0.13, 8.41], [9.3, 0.49, 5.16], [10.8, 2.71, 3.89], [9.48, 6.08, 0.04], [2.76, 5.14, 2.77], [4.33, 9.24, 5.22], [7.37, 10.78, 1.21]], "Ta": [[8.98, 2.26, 4.45], [9.41, 4.17, 7.2], [4.01, 3.61, 7.73], [1.77, 5.51, 5.88], [9.05, 9.13, 5.16], [4.54, 5.36, 2.51], [6.55, 6.31, 8.55], [1.38, 3.7, 3.04], [6.97, 9.78, 8.07], [4.97, 7.45, 5.38], [1.82, 0.92, 8.63], [3.51, 0.74, 2.27], [2.98, 8.36, 1.46], [8.68, 8.9, 1.81], [9.43, 5.88, 3.94], [0.14, 6.96, 10.18], [8.14, 1.7, 0.79], [4.05, 10.58, 6.61]], "Ti": [[5.16, 0.92, 9.6], [5.76, 9.7, 0.9], [1.09, 9.85, 3.24], [0.09, 10.32, 0.32], [5.81, 3.72, 10.45], [0.33, 3.68, 10.38], [1.01, 8.64, 7.32], [5.37, 2.51, 4.62], [4.01, 8.54, 9.04], [8.34, 4.8, 0.76], [9.6, 0.6, 7.1]]}}, "density": {"method": "The volume that VASP's r²SCAN+rVV10 gave after the learned potential's quench.", "known_error": "It was 4% from the measured density (root mean square) in 45 oxide glasses and dense films.", "g_per_cm3": 6.34}, "thermal_conductivity": {"method": "Calculated by the harmonic theory of Allen and Feldman, in r²SCAN+rVV10 without spin, by our plane-wave PAW DFT code. That relaxed the cell's atoms again at its volume, to 0.003 eV/Å, and found its force constants by perturbation theory, at 500 eV and Γ. They were interpolated to 4×4×4 wavevectors, with the long-ranged forces of the Born charges. A mode's diffusivity sums its couplings to the others by the heat flux, and we gave that sum's delta function a Gaussian's standard deviation of 1.2 meV, which is four spacings of the lower half of the modes. The modes have Bose–Einstein statistics, and the structure is frozen at every temperature. Anharmonicity, the long free paths of sound waves, any electrons' heat and a film's interfaces are left out.", "known_error": "It usually reads low, and it failed its check on films. For about 55 bulk oxide glasses at room temperature, it gave a median 0.8 of the measured value, and 0.65 to 1.1 for eight in ten. About a quarter of those were measured as diffusivities, which we multiplied by our own heat capacities. For 19 oxide and nitride films the median was 0.8 too, but that range was 0.5 to 1.6, and it predicted the changes between one laboratory's films no better than assuming none. In–Zn and In–Ga–Zn oxides read 0.45 to 0.75, and no oxide of Hf or Zr could be checked. Other temperatures are nearly unchecked, and the cold values can be much lower still, as Si₃N₄'s was at 100 K.", "at_300_k_w_per_m_k": 0.738, "along_x_y_and_z_at_300_k_w_per_m_k": [0.738, 0.731, 0.747], "by_temperature_w_per_m_k": {"100 K": 0.375, "150 K": 0.512, "200 K": 0.611, "250 K": 0.684, "300 K": 0.738, "400 K": 0.81, "500 K": 0.852, "600 K": 0.878}}, "dielectric_response": {"method": "Perturbation theory in r²SCAN+rVV10 by our DFT code, on a shifted 2×2×2 mesh, with the ions' part from the harmonic modes at Γ. One soft mode can dominate that part in a cell.", "known_error": "These weren't themselves checked against measurements. In 356 oxide cells both constants were a median 2% above those of a method in VASP, whose static constant erred by about 25% against measured oxides. That one was 1.6 to 1.8 times too high for five of nine films with much La or Zr, and only 0.4 to 0.6 of the four highest measured constants, those of Nb₂O₅, SrTa₂O₆, LaLuO₃ and a bismuth borate.", "electronic_dielectric_constant": 4.64, "static_dielectric_constant": 21.9, "mean_born_charges_e": {"O": -2.59, "Ta": 6.49, "Ti": 5.16}}, "run_times": ["r²SCAN+rVV10 relaxation, perturbation theory with a field and Allen–Feldman sums in our DFT code (96 atoms): 514 s on 16 vCPUs (AMD EPYC)."]}